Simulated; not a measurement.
{"formula": "Tl3Sc2US6", "space_group": "C2/m", "property": "electric field gradients and quadrupole couplings", "method": {"name": "r²SCAN", "program": "dft", "known_error": "In our tests on 74 crystals, none a known magnet or with a U, 83 quadrupole couplings lay typically 10% from the measured ones, but small ones can be far off, and in four salts with nearly degenerate d orbitals Fe's Mössbauer splittings were mostly 1.6 to 3 times too large."}, "notes": ["The gradients are for atoms at rest. Vzz is the tensor's principal value of largest size. A coupling is the size of eQVzz/h, for the isotope's tabulated quadrupole moment Q (Stone, IAEA, INDC(NDS)-0833, 2021). A site's number counts its element's sites in the structure's order.", "Spin–orbit coupling is left out, which can move the gradients at and beside Tl and U. In our tests it moved some heavy elements' by next to nothing, and Bi's in Bi₂Se₃ by over half.", "We haven't compared a gradient at Tl1 and Tl2 with measurement, so the known error doesn't cover it.", "The gradients are those of the magnetic state, whose order, uneven filling of the orbitals or slight distortion can give a site a gradient or an asymmetry that the structure's symmetry forbids. Where it makes a site's atoms differ, the largest is given. An NQR line leaves out the hyperfine field of that order, which would split it.", "The remaining notes are on the crystal's structure and ground state.", "A partly filled 5f shell has several states in r²SCAN, and a calculation can end in one that is up to 0.1 eV per atom above the lowest, with another gap and another ranking of the magnetic orders.", "The ground state's moments on uranium are the spins alone, without the orbital moments that spin–orbit coupling brings. The real moments on uranium, and their order, may be quite different, or they may vanish.", "r²SCAN puts the filled 5f levels of uranium too high and the empty ones too low, so the real gap may be much wider than r²SCAN's.", "The ground state's two gaps alone don't show whether spin–orbit coupling has inverted the bands.", "With spin–orbit coupling a gap in r²SCAN is usually too narrow, unless the bands are inverted, so it needn't be nearer the real one than the gap without.", "r²SCAN can choose the wrong magnetic order, or give one to a crystal that really has none."], "caution": "Some of these results are doubtful; see the notes after them.", "values": {"sites": {"Tl1": {"Vzz_1e21_V_per_m2": -8.4, "asymmetry": 0.15}, "Tl2": {"Vzz_1e21_V_per_m2": -7.06, "asymmetry": 0.18}, "Sc": {"Vzz_1e21_V_per_m2": 0.42, "asymmetry": 0.45, "Vzz_axis": "along c", "isotope": "45Sc", "quadrupole_coupling_size_MHz": 2.24, "highest_NQR_line_MHz": 0.469}, "U": {"Vzz_1e21_V_per_m2": null}, "S1": {"Vzz_1e21_V_per_m2": -1.62, "asymmetry": 0.6, "isotope": "33S", "quadrupole_coupling_size_MHz": 2.71, "highest_NQR_line_MHz": 1.43}, "S2": {"Vzz_1e21_V_per_m2": -1.73, "asymmetry": 0.8, "isotope": "33S", "quadrupole_coupling_size_MHz": 2.91, "highest_NQR_line_MHz": 1.6}}}, "structure": {"cell": {"a": 6.756, "b": 11.679, "c": 7.856, "beta": 106.6}, "sites": [["Tl", "2a", 0, 0, 0], ["Tl", "4g", 0, 0.3355, 0], ["Sc", "4h", 0, 0.1665, 0.5], ["U", "2d", 0, 0.5, 0.5], ["S", "4i", 0.2118, 0, 0.6899], ["S", "8j", 0.24, 0.3242, 0.6931]], "relaxed_in": "r²SCAN", "starting_structure": "a calculated one from the Alexandria database"}, "ground_state": {"method": "r²SCAN", "program": "dft", "energy_above_hull_meV_per_atom": 23, "magnetic_order": "antiferromagnetic"}, "notes_on_the_results": {"notes": ["In 10²¹ V/m², Vzz comes out as +11.7 (asymmetry 0.22) at U. That isn't given as a value, since the f shell may be partly filled, and this calculation can't be relied on for which of its orbitals are filled.", "Where the asymmetry is near 1, Vzz's sign and axis say little."]}, "run_times": {"this_property": ["r²SCAN single point with electric field gradients (24 atoms, 80 k-points, spin-polarised): 78 s on 16 vCPUs (Intel Xeon)."]}}